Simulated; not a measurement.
{"formula": "Sr3ScRhO6", "space_group": "R-3c", "property": "core-level shift in X-ray photoemission", "of": {"line": "O 1s", "reference": "IrO₂, in space group 136"}, "method": {"name": "r²SCAN without spin–orbit coupling, with a core electron taken out of one atom in a supercell of 44 atoms, and the valence electrons relaxed (ΔSCF). Our own script subtracts the reference crystal's result", "program": "VASP 6.6.1, with our DFT code and pydefect 0.10.1 for a charged supercell's images", "known_error": "In our tests on 16 lines of oxides with a gap, 11 shifts were 0.4 to 1.5 eV above the measured ones, by 1.1 on average, and the others, which were Ti's and those of the narrow-gap Bi₂O₂Se, were up to 0.8 below them."}, "notes": ["The hole leaves the supercell charged. The screening part includes a correction of +0.55 eV for its periodic images, with the electrons' permittivity of 4.1 to 5.2 that our DFT code gives in r²SCAN.", "Counted from the valence band's top, as the known error's measurements of such crystals are too, a shift tells as much of that top as of the atom's charge. Counted from the Fermi level, as most spectra are, the line would lie higher by up to that top's real distance from the conduction band. The top is r²SCAN's, whose error differs between kinds of state, so a small shift between two crystals with unlike tops may be the functional's.", "A positive shift is a higher binding energy than the reference's. The initial-state part is from the level's depth in the ground state, and the screening part is positive where the hole is screened less well than in the reference. Satellites, vibrations and surfaces are left out.", "The level's depth is from the crystal's own cell, and the screening part from two runs of the supercell with the same settings, with the hole and without. There the hole's atom is a species of its own, and the others may have softer PAW files.", "The reference was calculated at its measured structure.", "The remaining notes are on the crystal's structure and ground state.", "In our tests on compounds of Rh, Ir, Pd, Pt or Au with oxygen or a halogen, the gap in r²SCAN was typically 30 to 50% narrower than HSE06's, which may itself be too wide."], "structure": {"cell": {"a": 9.681, "c": 11.036}, "sites": [["Sr", "18e", 0.3695, 0, 0.25], ["Sc", "6a", 0, 0, 0.25], ["Rh", "6b", 0, 0, 0], ["O", "36f", 0.0206, 0.1733, 0.381]], "relaxed_in": "r²SCAN", "starting_structure": "a calculated one from the Materials Project"}, "values": {"binding_energy_from_the_valence_band_top_eV": 529.0, "binding_energy_shift_eV": -1.0, "initial_state_part_eV": -2.27, "screening_part_eV": 1.27, "counted_from": "the valence band's top", "reference_counted_from": "the Fermi level"}, "ground_state": {"method": "r²SCAN", "program": "our DFT code", "energy_above_hull_meV_per_atom": 0, "magnetic_order": "none"}, "run_times": {"this_property": ["Our DFT code, r²SCAN DFPT permittivity and Born charges with their ground state (22 atoms, 80 k-points, 80-point k-mesh for the density and further k-points of its own for the field's response): 12 s on 16 vCPUs (AMD EPYC).", "pydefect, image-charge correction: 1 s on 4 vCPUs (Intel Xeon).", "Its runs, timed or not, include those on its reference."]}}